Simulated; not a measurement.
{"what": "The passage of one Sc atom through monolayer h-BN with a six-atom hole (one ring) whose 6 rim atoms each carry one H.", "series": ["Metals through monolayer h-BN with a six-atom hole (one ring) whose 6 rim atoms each carry one H (the metal changes)", "Sc through openings in monolayer h-BN (the opening changes)", "Sc through sheets with a six-atom hole (one ring) whose 6 rim atoms each carry one H (the sheet changes)"], "method": "Plane-wave PAW DFT in our DFT code, with a smooth cutoff about 510 eV, Gaussian smearing of 0.01 eV, a dipole correction and a search for lower electronic states at each minimum and top. Structures, and every value that names no other method, are from r²SCAN+rVV10 on Γ alone, at its own lattice constant. The values of HSE06+rVV10, rev-vdW-DF2, RPBE are single points at those structures, and not their own minima or saddles. HSE06's rVV10 has our DFT code's own fitted damping. RPBE has no dispersion. The periodic cell is neutral, with one guest, and the sheet free-standing, with no substrate, metal film or field. Energies are static, with no zero-point or thermal terms, and with collinear spin and no spin–orbit coupling.", "search": "The learned potential PET-MAD-S 1.6 proposed the structures: it dropped the atom on up to ten spots of each face (or of one, where they're alike) and put it at 16 random places in the sheet, all within 3.5 Å of the defect's middle, and relaxed 1 way through, of which 1 had its minima relaxed in DFT. The minima and tops given here were then relaxed in r²SCAN+rVV10, with every atom free and the cell fixed, the tops by a climbing elastic band. The atom was also dropped into the widest channel in r²SCAN+rVV10 itself. The path is the lowest over all those hops, which may be joined through copies by symmetry. Hops that looked far lower than the highest weren't climbed. No path was tried on which the atom stays behind in place of one of the sheet's, so a lower route may exist.", "lab_check": "The barriers are unchecked, as we found no measured one for a metal's passage through a known opening. Against related measurements, mostly on supported sheets or bulk crystals, r²SCAN+rVV10 missed two of our marks. Taking a top under the free atom's energy plus 0.3 eV as passable, it gave 4 of 5 reported outcomes (3 of them inferred with DFT's help), but not the only one that was blocked, Au at bilayer silica. For K on graphene it gave a binding 46% (0.46 eV) stronger, and a height just over 7% lower, than those on graphite, against marks of 25% and 7%. It met our marks on 6 bond lengths in graphene's holes (1.2% off on average; 4 are EXAFS fits of N-doped carbon powders) and on adatoms' sites and magnetism (5 of 6 right, but not Co's site).", "known_errors": "The search can miss a lower path or minimum. A second one, with other random starts and twice the effort, moved 5 of 58 random cases' barriers by over 0.1 eV: one down by 0.4 eV (53%), and four up by 8 to 14%. Another learned potential led DFT to a barrier over 0.1 eV lower in 2 of 27 (by 4 to 5%), and to such a deeper minimum in 1 of 28 (by 7% of its binding). Cells about twice as large moved 10 barriers by 0.05 eV on average (1.5% of their mean, but 45% of the smallest), and their binding energies by up to 7%, though the cases that depend most on the k-mesh weren't among them. In 4 cases VASP, on the same structures, differed by up to 0.02 eV in the barrier (at most 8%) and up to 0.13 eV in the binding energy (29% of that one).", "definitions": "A minimum counts if the guest has pulled none of the sheet's atoms from its place and lies within 4.3 Å of the defect's axis, or else only where no other was found. A landing is the lowest such one that an atom dropped from that side relaxed into, which can lie within the sheet, or at which the proposed paths stopped at over 0.5 Å from the middle on that side, if the way from there has the same top. A barrier is the path's top over that landing, so it leaves out the energy to get away again afterwards. The binding energy is the free atom's and the empty sheet's, less that of the deepest minimum that counts, which needn't lie on the path. A height is over the sheet's middle plane, as that lies about the atom. The solid metal is hcp Sc.", "empty_sheet": {"cell": "B33N33H6", "unstrained_lattice_constant_A": 2.499, "faces_are_alike": true, "widest_straight_channel_radius_to_the_nuclei_A": 1.73, "buckling_A": 0.03, "cell_moment_muB": {"r²SCAN+rVV10": 0.0, "HSE06+rVV10": 0.0, "rev-vdW-DF2": 0.0, "RPBE": 0.0}, "highest_filled_and_lowest_empty_level_from_the_upper_vacuum_eV": {"r²SCAN+rVV10": [-6.09, -1.19], "HSE06+rVV10": [-6.64, -1.07]}, "about": "This is the lowest form that was found from starts near the plain cut. One whose atoms have hopped to other sites could be lower.", "largest_move_as_the_opening_relaxed_A": 0.18}, "free_atom_moment_muB": {"r²SCAN+rVV10": 1.0, "HSE06+rVV10": 1.0, "rev-vdW-DF2": 1.0, "RPBE": 1.0}, "energies": {"barrier_from_above_eV": {"r²SCAN+rVV10": 0.55, "HSE06+rVV10": 0.69, "rev-vdW-DF2": 0.51, "RPBE": 0.43}, "binding_energy_eV": {"r²SCAN+rVV10": 0.82, "HSE06+rVV10": 0.52, "rev-vdW-DF2": 0.78, "RPBE": 0.22}, "top_over_the_free_atom_eV": {"r²SCAN+rVV10": -0.26, "HSE06+rVV10": 0.17, "rev-vdW-DF2": -0.28, "RPBE": 0.22}, "deepest_minimum_over_the_solid_metal_eV": {"r²SCAN+rVV10": 3.38}, "top_over_the_solid_metal_eV": {"r²SCAN+rVV10": 3.94}, "deepest_minimum_over_an_adatom_on_the_perfect_sheet_eV": {"r²SCAN+rVV10": -0.17, "HSE06+rVV10": -0.24, "rev-vdW-DF2": -0.25, "RPBE": -0.28}, "top_over_an_adatom_on_the_perfect_sheet_eV": {"r²SCAN+rVV10": 0.39, "HSE06+rVV10": 0.46, "rev-vdW-DF2": 0.26, "RPBE": 0.15}}, "agreement": {"barrier_from_above": "The 4 functionals span 0.26 eV (47% of r²SCAN+rVV10's value), and agree on the sign.", "binding_energy": "The 4 functionals span 0.60 eV (73% of r²SCAN+rVV10's value), and agree on the sign.", "top_over_the_free_atom": "The 4 functionals span 0.50 eV (192% of r²SCAN+rVV10's value), and differ in sign."}, "rates": {"about": "log₁₀ of the passages a second of an atom at the upper landing, by Arrhenius's law with an assumed, and not calculated, attempt frequency of 10¹³ per second. It leaves out getting away on the far side, and the atom's leaving by easier ways.", "at_100_C": {"r²SCAN+rVV10": 5.6, "HSE06+rVV10": 3.7, "rev-vdW-DF2": 6.1, "RPBE": 7.2, "spread_in_decades": 3.5}, "at_400_C": {"r²SCAN+rVV10": 8.9, "HSE06+rVV10": 7.8, "rev-vdW-DF2": 9.2, "RPBE": 9.8, "spread_in_decades": 1.9}}, "landing_from_above": {"height_A": 1.36, "nearest_neighbours_A": {"H": [2.06], "N": [2.29], "B": [2.38]}, "guest_hirshfeld_moment_muB": 0.97, "guest_bader_charge_e": 0.81, "largest_move_of_a_sheet_atom_A": 0.87, "cell_moment_muB": {"r²SCAN+rVV10": 1.0, "HSE06+rVV10": 1.0, "rev-vdW-DF2": 1.0, "RPBE": 1.0}, "highest_filled_and_lowest_empty_level_from_the_upper_vacuum_eV": {"r²SCAN+rVV10": [-3.49, -2.28], "HSE06+rVV10": [-3.67, -1.95]}}, "top_of_the_path": {"height_A": 0.02, "nearest_neighbours_A": {"H": [1.93, 2.16, 2.19], "B": [2.23], "N": [2.44]}, "guest_hirshfeld_moment_muB": 0.67, "guest_bader_charge_e": 1.1, "largest_move_of_a_sheet_atom_A": 1.29, "cell_moment_muB": {"r²SCAN+rVV10": 1.0, "HSE06+rVV10": 1.0, "rev-vdW-DF2": 1.0, "RPBE": 1.0}, "highest_filled_and_lowest_empty_level_from_the_upper_vacuum_eV": {"r²SCAN+rVV10": [-2.98, -2.24], "HSE06+rVV10": [-3.17, -2.07]}, "energy_of_bending_the_sheet_alone_eV": 2.51}, "path": {"about": "From above to below, in r²SCAN+rVV10. Energies count from the landing from above, and the images' include the smearing's entropy.", "steps": [{"minimum_eV": 0.0, "height_A": 1.36, "nearest_neighbours_A": {"H": [2.06], "N": [2.29], "B": [2.38]}}, {"hop": "climbed", "top_eV": 0.55, "images_height_A": [1.36, 1.02, 0.57, 0.02, -1.18, -1.33, -1.26, -1.25, -1.36], "images_eV": [0.0, 0.38, 0.29, 0.55, 0.1, 0.01, 0.01, 0.01, 0.0], "images_cell_moment_muB": [1.0, 1.0, 1.0, 1.0, 1.0, 1.0, 1.0, 1.0, 1.0], "its_dips_relaxed": [{"minimum_eV": 0.26, "height_A": 0.62, "nearest_neighbours_A": {"H": [2.02, 2.03], "N": [2.23], "B": [2.53, 2.64]}}]}, {"minimum_eV": 0.0, "height_A": -1.36, "nearest_neighbours_A": {"H": [2.06], "N": [2.29], "B": [2.38]}}], "crosses_this_far_from_the_axis_A": 0.6}, "structures": {"about": "Cartesian positions in Å, from r²SCAN+rVV10, of the guest and of 24 of the sheet's atoms about its way.", "cell": [[14.996, 0.0, 0.0], [-7.498, 12.987, 0.0], [0.0, 0.0, 14.0]], "empty": ["B -1.25 3.62 0.00", "N 0.00 2.95 0.00", "B 2.51 -2.89 0.01", "N 2.56 -1.48 0.01", "B 2.53 1.46 0.01", "N 3.75 0.73 0.01", "B 1.25 3.62 0.00", "N 2.51 2.89 0.01", "B 3.76 -0.72 0.01", "N -3.75 0.73 -0.01", "B -2.51 -2.89 -0.01", "N -1.25 -3.62 -0.01", "B -3.76 -0.72 -0.01", "N -2.56 -1.48 -0.02", "B -2.53 1.46 -0.01", "N -2.51 2.89 0.00", "B 0.00 -2.92 0.00", "N 1.25 -3.62 0.00", "H 0.00 -1.73 -0.01", "H -1.69 -0.97 -0.02", "H -1.50 0.86 -0.01", "H 0.00 1.95 0.01", "H 1.50 0.86 0.01", "H 1.69 -0.97 0.02"], "landing_from_above": ["Sc -0.89 -0.96 1.28", "B -1.24 3.61 0.04", "N 0.01 2.94 0.06", "B 2.51 -2.89 0.04", "N 2.56 -1.47 0.01", "B 2.54 1.46 0.07", "N 3.76 0.73 0.06", "B 1.26 3.61 0.07", "N 2.51 2.89 0.07", "B 3.76 -0.72 0.05", "N -3.76 0.72 -0.12", "B -2.52 -2.94 -0.16", "N -1.27 -3.61 -0.07", "B -3.78 -0.72 -0.15", "N -2.54 -1.47 -0.24", "B -2.52 1.45 -0.07", "N -2.50 2.87 0.01", "B -0.01 -2.84 0.13", "N 1.25 -3.59 0.04", "H -0.01 -1.69 -0.43", "H -1.83 -1.08 -0.87", "H -1.48 0.83 -0.19", "H 0.02 1.94 0.06", "H 1.50 0.86 0.08", "H 1.70 -0.97 -0.09"], "top_of_the_path": ["Sc -0.23 -0.59 -0.01", "B -1.25 3.64 -0.17", "N -0.01 2.97 -0.01", "B 2.50 -2.92 0.24", "N 2.55 -1.49 0.49", "B 2.55 1.48 0.32", "N 3.76 0.73 0.34", "B 1.25 3.63 0.07", "N 2.50 2.89 0.20", "B 3.76 -0.73 0.33", "N -3.76 0.73 -0.39", "B -2.48 -2.92 -0.13", "N -1.26 -3.61 0.00", "B -3.74 -0.72 -0.33", "N -2.48 -1.46 -0.40", "B -2.56 1.50 -0.50", "N -2.51 2.90 -0.30", "B 0.00 -2.81 0.12", "N 1.26 -3.61 0.15", "H -0.05 -2.04 1.25", "H -1.90 -1.29 -1.25", "H -1.53 0.94 -0.81", "H -0.03 1.97 0.08", "H 1.49 0.88 0.42", "H 1.83 -1.13 1.11"]}, "run_times": ["relaxation with r²SCAN+rVV10 in our DFT code (2 atoms): 4 s on 8 vCPUs (AMD EPYC).", "starting structures, relaxed by the learned potential PET-MAD-S 1.6 (72 atoms): 82 s on 4 vCPUs (AMD EPYC).", "r²SCAN+rVV10 relaxations in our DFT code, with searches for lower electronic states, 11 runs (72 to 73 atoms): 33 to 622 s each on 16 vCPUs (AMD EPYC, AMD EPYC 9755, Intel Xeon).", "a search for resting places and paths, by the learned potential PET-MAD-S 1.6 (73 atoms): 580 s on 8 vCPUs (AMD EPYC).", "r²SCAN+rVV10 climbing elastic band in our DFT code, with a search for lower electronic states at its top (73 atoms): 3,685 s on 16 vCPUs (Intel Xeon).", "single points in our DFT code, with searches for lower electronic states, by r²SCAN+rVV10, rev-vdW-DF2, RPBE, 4 runs (1 to 73 atoms): 76 to 296 s each on 16 vCPUs (AMD EPYC).", "HSE06+rVV10 single point in our DFT code, started from r²SCAN+rVV10's, with searches for lower electronic states, 2 runs (73 atoms): 26 to 32 s each on one H100.", "single points in our DFT code, with searches for lower electronic states, by r²SCAN+rVV10 (72 atoms): 23 s on 16 vCPUs (AMD EPYC).", "HSE06+rVV10 single point in our DFT code, started from r²SCAN+rVV10's, with searches for lower electronic states, 2 runs (1 to 72 atoms): 18 to 22 s each on one H200.", "r²SCAN+rVV10 relaxation of the solid metal in our DFT code (2 atoms): 41 s on 8 vCPUs (Intel Xeon)."]}